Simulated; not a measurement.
{"formula": "Cu3GaAl2Se6", "space_group": "C2", "property": "point defect", "of": {"defect": "N on Se's site", "site": ["Se", "4c", 0.0834, 0.3765, 0.6662]}, "method": {"name": "DD-RSH-CAM supercell at one k-point, with the atoms held where r²SCAN left them after a search in PBEsol, and corrected for its size", "program": "VASP 6.6.1, with our DFT code for the band gap and the permittivities, and pydefect 0.10.1 for the correction", "known_error": "Four deep acceptors' levels were 0.4 to 1.2 eV deeper than measured."}, "notes": ["Only the nearest neighbours are listed, so longer bonds may be left out.", "The remaining notes are on the crystal's structure and ground state.", "r²SCAN puts Cu's and Ag's filled d levels too high, so such a compound's gap is typically 0.6 to 1.1 eV too narrow, and can close."], "caution": "Some of these results are doubtful; see the notes after them.", "structure": {"cell": {"a": 7.919, "b": 11.061, "c": 12.521, "beta": 108.43}, "sites": [["Cu", "2a", 0, 0, 0], ["Cu", "2b", 0, 0.2517, 0.5], ["Cu", "4c", 0.1665, 0.5008, 0.3336], ["Cu", "4c", 0.1666, 0.75, 0.8328], ["Ga", "4c", 0.1668, 0.2505, 0.8337], ["Al", "2a", 0, 0.5005, 0], ["Al", "2b", 0, 0.7507, 0.5], ["Al", "4c", 0.1669, 1.0006, 0.3334], ["Se", "4c", 0.0822, 0.6245, 0.1665], ["Se", "4c", 0.0814, 0.8758, 0.6656], ["Se", "4c", 0.0834, 0.3765, 0.6662], ["Se", "4c", 0.0845, 0.1244, 0.1669], ["Se", "4c", 0.25, 0.3762, 0.0013], ["Se", "4c", 0.2495, 0.626, 0.5011]], "relaxed_in": "r²SCAN", "starting_structure": "a guess, made by putting other elements into another crystal's structure, and relaxing or resizing it with learned potentials"}, "values": {"host_band_gap_eV": 2.6, "stable_charges": [0, -1], "transition_levels": [{"charges": "0/-1", "above_valence_band_eV": 0.96, "below_conduction_band_eV": 1.64}]}, "ground_state": {"method": "r²SCAN", "program": "our DFT code", "energy_above_hull_meV_per_atom": 1, "magnetic_order": "none"}, "notes_on_the_results": {"notes": ["Charges from +1 to −1 were calculated, in a supercell of 72 atoms whose images lie 11.1 Å apart. There, at one mean-value k-point, away from Γ, VASP relaxed eight defect structures with PBEsol, and then, with r²SCAN, the best at each charge that the defect held. A relaxation stops, often at its first step in the second functional, once it is predicted to gain under 4 meV more in the first or 8 meV in the second, and that gain is counted. One that runs out of steps may have up to 50 meV left. The size correction (after Kumagai and Oba) uses a static permittivity of 9.6 to 10.1 by axis. Of three sites it is on the one that is lowest at a charge of −1, by 0.00 and 0.02 eV in PBEsol. Its other charges were started only there, and on another site its levels may differ. Of the six sites that Se has, only three were calculated.", "VASP then ran DD-RSH-CAM on two of the defect's structures and on the perfect cell, with the atoms held. Those are the states that were stable in r²SCAN or might become so, and the hybrid hasn't tested any other charge. The valence-band top is the perfect cell's highest level, moved by r²SCAN's step from its k-point to the true top, and the gap of 2.6 eV is DD-RSH-CAM's by our DFT code. DD-RSH-CAM's share of exact exchange falls from 100% at short range to 13% at long range, which is the inverse of the crystal's electronic permittivity, and is half way between at 0.4 Å. In our tests DD-RSH-CAM gives Cu₂O its measured gap, but makes those of CuCl, CuBr and CuI 0.5 to 0.8 eV too wide.", "As the Fermi level rises through the gap, the defect's charge goes from 0 to −1. (0/−1) lies 0.96 eV above the valence-band top and 1.64 eV below the conduction-band bottom. No positive state was found to be stable in the gap.", "Counting from the valence-band top, the study from r²SCAN's energies, in HSE06's gap of 1.9 eV, has (0/−1) shallow, about 0.084 eV from the valence-band top by a hydrogen-like model.", "At a charge of −1, it has 1 Al at 1.83 Å, 1 Ga at 1.91 Å and 2 Cu at 1.97 Å, where Se had 2 Cu at 2.41 Å, 1 Al at 2.41 Å and 1 Ga at 2.43 Å, and lies 0.3 Å off the site. At a charge of 0, with one unpaired electron and 89% of the atoms' spin on one Cu, it has 1 Al at 1.83 Å, 1 Ga at 1.91 Å and 2 Cu at 1.97 Å, where Se had 2 Cu at 2.41 Å, 1 Al at 2.41 Å and 1 Ga at 2.43 Å, and lies 0.3 Å off the site.", "At a charge of 0, DD-RSH-CAM leaves a force of 1.2 eV/Å, net of any in the perfect cell, on an atom, so that state might gain up to some tenths of an eV by relaxing."]}, "run_times": {"this_property": ["Our DFT code, r²SCAN DFPT permittivity and Born charges with their ground state (24 atoms, 45 k-points, 192-point k-mesh for the density and further k-points of its own for the field's response): 13 min on 16 vCPUs (AMD EPYC).", "Our DFT code, RPA@r²SCAN dielectric matrix at one q-point with its ground state (24 atoms, 2 k-points, 2,170 empty bands, 100 eV screening cutoff): 2.1 min on 16 vCPUs (AMD EPYC).", "Our DFT code, DD-RSH-CAM single point (24 atoms, 45 k-points): 11 min on 32 vCPUs (AMD EPYC).", "Our DFT code, DD-RSH-CAM's screened stand-in single point with band energies (24 atoms, 45 k-points, bands at 1 k-point): 15 min on 32 vCPUs (AMD EPYC).", "Our DFT code, r²SCAN single point (24 atoms, 24 k-points): 23 s on 4 vCPUs (AMD EPYC).", "Our DFT code, HSE06 single point with band energies (24 atoms, 45 k-points, bands at 1 k-point): 8.0 min on 32 vCPUs (AMD EPYC).", "Our DFT code, r²SCAN single point with band energies (24 atoms, 45 k-points, bands at 4 k-points): 18 s on 16 vCPUs (AMD EPYC).", "Our DFT code, r²SCAN DFPT Γ-point phonons, permittivity and Born charges with their ground state (24 atoms, 45 k-points, 192-point k-mesh for the density and further k-points of its own for the field's response): 12 min on 16 vCPUs (AMD EPYC).", "pydefect, finite-size charge corrections, 8 runs: 2 to 4 s each on 4 vCPUs, summing to 25 s.", "Its runs, timed or not, include those on the perfect crystal, and the semilocal search for the defect's structures."]}}